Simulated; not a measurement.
{"material": "amorphous SiO₂/largely crystalline HfO₂ with an oxide layer of 75% Ca and 25% Mg", "family": "dipole layers between amorphous silica and largely crystalline hafnia", "design": {"dopant": "Ca", "codopant": "Mg", "share": 25}, "added_cations_1e14_per_cm2": {"Ca": 5.44, "Mg": 1.81}, "method": "Learned potentials made this structure. NEP89 quenched the two films, and PET-MAD relaxed them, and then, with every mass set to 25 u, melted the middle of the stack at 5000 K, held it at 3200 K for 4.5 ps, cooled it to 1400 K in 9 ps and then to 100 K, and relaxed it. r²SCAN at 500 eV (PAW, Γ point, dipole correction) then relaxed it for up to 12 steps, towards 0.12 eV/Å. Atoms tagged 0 stayed where the potentials put them, and those tagged 2 moved as one body. The undoped stacks' and crystalline oxides' values were calculated beforehand in the DFT code, with the same PAW files. A threshold shift is the vacuum step of a blank, which is the same stack with a layer of HfO₂, less this stack's.", "check_against_measurements": "This method missed its check: for six elements, differences between mean shifts were 0.32 V off, where 0.25 was allowed and predicting no change gives 0.44. That supports a large change's direction, and not its size. The other quantities are unchecked. No measured shift was compared for Ca.", "limits": "There is no silicon channel, gate metal or fixed charge, and the layer was put at the interface by hand. The potentials have no explicit long-range electrostatics. PET-MAD's energies favour large dipoles more than r²SCAN's do, so it probably exaggerates differences between layers. The slab's free faces can set its gap. The melt's height is fixed by an assumed volume for each oxide, which the added thickness mostly repeats.", "note": "This is one small glass. Its step scatters from glass to glass by 0.6 to 1.2 V, depending on the layer, so only the mean of many is a prediction. A state's shares are as the DFT code divides it among the atoms, and another division would give other shares.", "zero_of_the_shifts": "The blank only adds HfO₂ to HfO₂, which should shift nothing, yet its vacuum step lies 0.26 ± 0.05 V from that of the stack with no layer, for an unknown cause. So the zero of these shifts is unsure by about that much, and those from the blank were mostly more negative than the measured ones.", "threshold_shift_of_all_cells_V": {"mean": -0.756, "standard_error": 0.079, "cells": 127, "mean_from_the_stack_with_no_layer": -0.495}, "r2SCAN": {"vacuum_step_hafnia_less_silica_eV": -0.755, "slab_gap_eV": 3.836, "highest_filled_state_shares": {"O": 0.94, "Si": 0.03, "Hf": 0.01, "Ca": 0.02, "Mg": 0.0}, "lowest_empty_state_shares": {"O": 0.39, "Si": 0.0, "Hf": 0.6, "Ca": 0.0, "Mg": 0.0}, "threshold_shift_V": -0.745, "largest_force_left_eV_per_angstrom": 0.099, "dopants": {"Ca": {"effective_coordination_number": 4.99, "oxygen_bond_angstrom": 2.317, "share_of_its_oxygens_on_Si": 0.68, "share_of_its_oxygens_on_Hf": 0.64}, "Mg": {"effective_coordination_number": 4.19, "oxygen_bond_angstrom": 1.985, "share_of_its_oxygens_on_Si": 0.9, "share_of_its_oxygens_on_Hf": 0.3}}, "Si_O_Si_bridges": 40, "oxygens_on_one_Si": 17, "O_O_bonds": 0}, "structure_from_the_learned_potentials": {"cell_angstrom": [10.5, 10.5, 29.0], "elements": "O Si O O O O Si O O O Si O O O Si O O Si O Si O Si O O O Si O Si Si O Si Si O O O O Si O O O O O Si O O O O O Si Si Si Si O O O O O O O O Si O O Si Si Si O O Si O Si O O Hf O Hf Hf Hf Hf O Hf O Hf Hf O O Hf O Hf O Hf O Hf O O Hf O O O Hf O Hf O O O O O O O O O O Hf O O O O O O O O O O O Hf Hf Hf O Hf O O Hf O O O O Hf O Hf O Hf O O O O O Ca Ca Mg Ca O O Ca O O Mg Ca O Ca O", "tags": "0101000010011010010001010111010000100011110111101101010110111110100100111122112212211212121122221111122122211221212221111222122111121211122221211111111111111111", "positions_angstrom": [[2.121, 7.28, 5.468], [6.951, 8.364, 10.083], [10.264, 1.556, 8.202], [2.514, 1.415, 12.372], [2.691, 8.242, 7.957], [8.355, 8.876, 7.022], [4.831, 10.38, 6.351], [0.05, 10.174, 6.242], [6.263, 0.701, 13.037], [6.27, 8.581, 8.59], [0.687, 0.964, 6.979], [2.763, 8.544, 12.301], [1.514, 2.556, 10.085], [10.127, 7.461, 5.839], [1.595, 7.593, 11.778], [0.096, 8.623, 8.254], [5.405, 4.219, 6.617], [5.88, 5.436, 10.349], [1.073, 3.748, 7.807], [0.381, 2.865, 8.962], [3.674, 9.359, 5.773], [8.329, 3.346, 10.979], [3.021, 3.514, 5.944], [8.513, 8.326, 10.067], [0.8, 4.905, 5.484], [5.016, 5.978, 14.747], [6.127, 5.245, 18.1], [2.235, 2.562, 13.592], [0.868, 6.426, 6.051], [6.557, 6.095, 14.442], [1.425, 3.586, 6.232], [3.498, 0.993, 8.574], [4.831, 1.484, 5.877], [4.603, 10.494, 7.944], [6.517, 9.731, 11.0], [6.742, 6.724, 6.86], [9.913, 8.779, 6.792], [4.023, 2.496, 8.176], [3.27, 0.69, 10.132], [3.073, 3.858, 13.036], [6.329, 2.088, 15.138], [7.02, 4.271, 10.426], [6.857, 8.356, 7.104], [4.538, 5.08, 11.228], [1.999, 6.026, 11.969], [9.548, 3.413, 9.803], [6.318, 6.981, 10.732], [1.055, 6.288, 7.67], [3.394, 5.26, 12.354], [7.497, 2.644, 16.247], [1.317, 7.613, 8.56], [9.376, 8.702, 13.295], [0.813, 2.128, 5.829], [0.062, 8.06, 12.26], [2.126, 0.716, 7.721], [0.723, 0.104, 10.828], [8.749, 10.074, 12.522], [6.137, 9.443, 6.108], [7.857, 1.69, 11.101], [1.303, 7.662, 10.153], [5.796, 0.475, 14.793], [8.708, 3.896, 12.403], [4.817, 7.441, 15.529], [5.452, 5.758, 7.231], [7.394, 0.353, 11.921], [3.242, 7.932, 6.439], [4.287, 6.706, 6.624], [4.377, 10.093, 14.216], [4.372, 2.923, 6.633], [5.309, 5.519, 8.837], [1.834, 1.191, 10.906], [8.288, 7.667, 13.774], [6.205, 8.602, 17.559], [8.16, 5.553, 17.875], [2.599, 3.347, 21.511], [4.349, 4.761, 21.997], [0.895, 5.569, 17.86], [9.815, 3.105, 19.429], [4.349, 10.008, 22.011], [6.103, 5.873, 21.717], [6.024, 8.123, 19.468], [9.598, 3.344, 21.515], [0.849, 4.759, 21.997], [2.763, 8.762, 19.336], [1.218, 2.051, 19.136], [2.598, 0.621, 21.715], [9.283, 8.387, 19.43], [4.348, 8.635, 23.482], [0.514, 8.21, 16.18], [7.845, 3.386, 23.47], [2.91, 0.09, 15.883], [4.498, 9.808, 19.871], [9.6, 2.093, 23.099], [2.598, 8.595, 21.527], [4.345, 3.389, 23.468], [0.85, 10.007, 22.011], [10.176, 9.218, 14.598], [9.937, 6.617, 18.751], [9.307, 1.332, 18.857], [2.754, 3.324, 19.408], [4.856, 0.566, 16.334], [7.851, 4.759, 22.001], [0.848, 6.193, 23.528], [7.683, 9.617, 19.843], [4.349, 0.95, 23.528], [6.096, 3.349, 21.513], [6.096, 8.596, 21.528], [0.937, 4.539, 19.87], [7.679, 7.019, 19.441], [0.85, 0.949, 23.529], [0.852, 3.388, 23.468], [2.579, 4.406, 17.731], [2.599, 7.34, 23.106], [7.97, 4.198, 19.761], [7.854, 6.193, 23.531], [9.599, 0.616, 21.72], [6.101, 0.622, 21.717], [1.908, 7.417, 17.935], [9.816, 4.23, 17.775], [0.696, 2.751, 13.773], [4.196, 7.328, 19.372], [9.6, 5.871, 21.713], [9.597, 8.593, 21.526], [4.349, 6.194, 23.526], [5.982, 3.674, 19.297], [7.848, 10.007, 22.013], [6.099, 2.097, 23.098], [0.455, 6.275, 15.994], [0.458, 0.441, 18.142], [0.781, 9.582, 19.839], [4.412, 2.325, 18.822], [2.6, 2.098, 23.097], [4.304, 4.623, 19.958], [2.598, 5.873, 21.712], [3.008, 1.942, 14.892], [0.955, 0.617, 16.215], [6.886, 7.959, 15.609], [7.849, 0.948, 23.532], [9.6, 7.339, 23.106], [0.849, 8.634, 23.482], [6.101, 7.342, 23.108], [6.685, 2.521, 17.709], [7.844, 8.633, 23.484], [4.395, 4.851, 15.629], [9.946, 9.167, 17.647], [2.261, 8.747, 15.378], [8.625, 5.229, 14.153], [4.46, 2.878, 16.412], [3.586, 8.219, 14.092], [5.925, 0.415, 18.288], [6.945, 9.875, 15.136], [8.74, 1.697, 16.147], [4.337, 10.309, 11.986], [7.788, 4.238, 16.106], [4.044, 6.302, 13.447], [10.13, 9.156, 10.376], [9.952, 1.116, 14.529], [8.318, 7.011, 16.547], [4.08, 6.177, 17.503], [2.576, 10.166, 17.889]]}, "structure_after_r2SCAN": {"cell_angstrom": [10.5, 10.5, 29.0], "elements": "O Si O O O O Si O O O Si O O O Si O O Si O Si O Si O O O Si O Si Si O Si Si O O O O Si O O O O O Si O O O O O Si Si Si Si O O O O O O O O Si O O Si Si Si O O Si O Si O O Hf O Hf Hf Hf Hf O Hf O Hf Hf O O Hf O Hf O Hf O Hf O O Hf O O O Hf O Hf O O O O O O O O O O Hf O O O O O O O O O O O Hf Hf Hf O Hf O O Hf O O O O Hf O Hf O Hf O O O O O Ca Ca Mg Ca O O Ca O O Mg Ca O Ca O", "tags": "0101000010011010010001010111010000100011110111101101010110111110100100111122112212211212121122221111122122211221212221111222122111121211122221211111111111111111", "positions_angstrom": [[2.121, 7.28, 5.468], [7.021, 8.335, 10.055], [10.264, 1.556, 8.202], [2.56, 1.43, 12.377], [2.691, 8.242, 7.957], [8.355, 8.876, 7.022], [4.831, 10.38, 6.351], [0.05, 10.174, 6.242], [6.444, 0.688, 12.995], [6.27, 8.581, 8.59], [0.687, 0.964, 6.979], [2.953, 8.544, 12.232], [1.518, 2.553, 10.084], [10.127, 7.461, 5.839], [1.758, 7.605, 11.749], [0.096, 8.623, 8.254], [5.405, 4.219, 6.617], [5.948, 5.414, 10.32], [1.073, 3.748, 7.807], [0.381, 2.865, 8.962], [3.674, 9.359, 5.773], [8.385, 3.315, 10.944], [3.021, 3.514, 5.944], [8.582, 8.29, 9.992], [0.8, 4.905, 5.484], [5.301, 5.909, 14.653], [6.518, 5.09, 18.02], [2.412, 2.577, 13.628], [0.868, 6.426, 6.051], [6.844, 5.976, 14.352], [1.425, 3.586, 6.232], [3.498, 0.993, 8.574], [4.831, 1.484, 5.877], [4.603, 10.494, 7.944], [6.636, 9.697, 10.989], [6.742, 6.724, 6.86], [9.913, 8.779, 6.792], [4.023, 2.496, 8.176], [3.296, 0.701, 10.134], [3.248, 3.849, 13.035], [6.609, 2.006, 15.079], [7.077, 4.244, 10.406], [6.857, 8.356, 7.104], [4.618, 5.031, 11.184], [2.145, 6.039, 11.996], [9.565, 3.446, 9.756], [6.402, 6.95, 10.701], [1.055, 6.288, 7.67], [3.535, 5.25, 12.348], [7.81, 2.506, 16.162], [1.317, 7.613, 8.56], [9.577, 8.684, 13.289], [0.813, 2.128, 5.829], [0.238, 8.072, 12.238], [2.126, 0.716, 7.721], [0.775, 0.102, 10.839], [8.917, 10.02, 12.468], [6.137, 9.443, 6.108], [7.969, 1.643, 11.026], [1.379, 7.642, 10.143], [6.051, 0.396, 14.728], [8.82, 3.815, 12.365], [5.132, 7.365, 15.45], [5.452, 5.758, 7.231], [7.553, 0.313, 11.88], [3.242, 7.932, 6.439], [4.287, 6.706, 6.624], [4.613, 10.024, 14.144], [4.372, 2.923, 6.633], [5.309, 5.519, 8.837], [1.871, 1.204, 10.916], [8.518, 7.605, 13.716], [6.596, 8.462, 17.471], [8.555, 5.4, 17.756], [3.024, 3.133, 21.432], [4.775, 4.547, 21.918], [1.296, 5.379, 17.712], [10.219, 2.964, 19.344], [4.774, 9.794, 21.931], [6.529, 5.659, 21.637], [6.441, 7.959, 19.381], [10.023, 3.129, 21.436], [1.274, 4.544, 21.918], [3.169, 8.588, 19.247], [1.615, 1.886, 19.093], [3.024, 0.407, 21.635], [9.695, 8.193, 19.364], [4.773, 8.42, 23.403], [0.811, 8.046, 16.117], [8.27, 3.172, 23.39], [3.195, -0.011, 15.817], [4.912, 9.632, 19.777], [10.025, 1.878, 23.019], [3.024, 8.381, 21.448], [4.771, 3.175, 23.388], [1.275, 9.792, 21.931], [10.399, 9.155, 14.592], [10.337, 6.46, 18.577], [9.693, 1.193, 18.792], [3.156, 3.159, 19.332], [5.144, 0.482, 16.253], [8.276, 4.545, 21.921], [1.274, 5.979, 23.448], [8.11, 9.428, 19.765], [4.775, 0.736, 23.448], [6.521, 3.134, 21.434], [6.522, 8.382, 21.448], [1.35, 4.391, 19.772], [8.091, 6.847, 19.334], [1.275, 0.735, 23.449], [1.277, 3.173, 23.388], [2.988, 4.222, 17.63], [3.025, 7.126, 23.027], [8.38, 4.04, 19.679], [8.28, 5.978, 23.451], [10.024, 0.402, 21.64], [6.526, 0.407, 21.637], [2.311, 7.236, 17.84], [10.215, 4.059, 17.664], [0.896, 2.845, 13.897], [4.613, 7.168, 19.291], [10.026, 5.657, 21.633], [10.022, 8.378, 21.446], [4.774, 5.98, 23.447], [6.386, 3.524, 19.22], [8.273, 9.792, 21.933], [6.525, 1.883, 23.018], [0.836, 6.12, 15.866], [0.833, 0.288, 18.112], [1.195, 9.389, 19.769], [4.796, 2.164, 18.745], [3.025, 1.883, 23.017], [4.704, 4.451, 19.878], [3.023, 5.659, 21.632], [3.263, 1.883, 14.833], [1.284, 0.562, 16.192], [7.209, 7.849, 15.519], [8.275, 0.733, 23.453], [10.026, 7.125, 23.027], [1.275, 8.42, 23.403], [6.526, 7.128, 23.028], [7.053, 2.383, 17.641], [8.27, 8.419, 23.404], [4.68, 4.771, 15.52], [10.322, 9.026, 17.598], [2.512, 8.662, 15.282], [8.94, 5.133, 14.115], [4.752, 2.805, 16.34], [3.86, 8.162, 14.011], [6.28, 0.266, 18.184], [7.182, 9.764, 15.016], [8.991, 1.487, 16.058], [4.47, 10.369, 11.95], [8.154, 4.088, 16.024], [4.286, 6.272, 13.39], [10.178, 9.145, 10.398], [10.294, 1.051, 14.504], [8.672, 6.855, 16.41], [4.469, 6.021, 17.439], [2.95, 9.994, 17.799]]}, "run_times": ["melt and quench of 2 cells with the learned potential PET-MAD, 64 runs (160 atoms): 1,933 to 5,438 s each on 4 vCPUs (AMD EPYC, Intel Xeon).", "r²SCAN relaxation, 127 runs (160 atoms): 93 to 488 s each on 16 vCPUs (AMD EPYC, Intel Xeon).", "HSE06 single point, 4 runs (160 atoms): 426 to 916 s each on 16 vCPUs (AMD EPYC, Intel Xeon)."]}